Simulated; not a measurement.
{"formula": "CaAu6Zn6", "space_group": "P6/mmm", "property": "electric field gradients and quadrupole couplings", "method": {"name": "r²SCAN", "program": "dft", "known_error": "These runs use's own PAW data, which differ from the ground state's."}, "notes": ["The gradients are for atoms at rest. Vzz is the tensor's principal value of largest size. A coupling is the size of eQVzz/h, for the isotope's tabulated quadrupole moment Q (Stone, IAEA, INDC(NDS)-0833, 2021). A site's number counts its element's sites in the structure's order.", "Spin–orbit coupling is left out, which can move the gradients at and beside Au. In our tests it moved some heavy elements' by next to nothing, and Bi's in Bi₂Se₃ by over half."], "caution": "Some of these results are doubtful; see the notes after them.", "values": {"sites": {"Ca": {"Vzz_1e21_V_per_m2": 0.87, "asymmetry": 0.0, "isotope": "43Ca", "quadrupole_coupling_size_MHz": 0.856, "highest_NQR_line_MHz": 0.183}, "Au1": {"Vzz_1e21_V_per_m2": -5.78, "asymmetry": 0.0, "Vzz_axis": "along c", "isotope": "197Au", "quadrupole_coupling_size_MHz": 76.5, "highest_NQR_line_MHz": 38.3}, "Au2": {"Vzz_1e21_V_per_m2": -8.61, "asymmetry": 0.0, "Vzz_axis": "along c", "isotope": "197Au", "quadrupole_coupling_size_MHz": 114, "highest_NQR_line_MHz": 56.9}, "Au3": {"Vzz_1e21_V_per_m2": 7.28, "asymmetry": 0.0, "Vzz_axis": "along c (along its bonds to Au and Ca)", "isotope": "197Au", "quadrupole_coupling_size_MHz": 96.3, "highest_NQR_line_MHz": 48.2}, "Zn": {"Vzz_1e21_V_per_m2": 2.56, "asymmetry": 0.53, "isotope": "67Zn", "quadrupole_coupling_size_MHz": 7.56, "highest_NQR_line_MHz": 2.16}}}, "structure": {"cell": {"a": 5.319, "c": 8.885}, "sites": [["Ca", "1a", 0, 0, 0], ["Au", "2c", "1/3", "2/3", 0], ["Au", "2d", "1/3", "2/3", 0.5], ["Au", "2e", 0, 0, 0.3383], ["Zn", "6i", 0.5, 0, 0.2488]], "relaxed_in": "r²SCAN", "starting_structure": "a calculated one from the Alexandria database"}, "ground_state": {"method": "r²SCAN", "program": "dft", "energy_above_hull_meV_per_atom": 0, "magnetic_order": "none"}, "notes_on_the_results": {"notes": ["At Au1, a coarser mesh of k-points changes the gradient by 9%.", "At Au2, a coarser mesh of k-points changes the gradient by 10%.", "At Au3, a coarser mesh of k-points changes the gradient by 6%.", "By Löwdin's projections in the DFT code, Au1's d orbitals hold 9.74 electrons, and dxy + dx²−y² − (dxz + dyz)/2 − dz² is +0.03, with z along the axis of Vzz; Au2's d orbitals hold 9.80 electrons, and dxy + dx²−y² − (dxz + dyz)/2 − dz² is +0.04, with z along the axis of Vzz; Au3's d orbitals hold 9.79 electrons, and dxy + dx²−y² − (dxz + dyz)/2 − dz² is 0.00, with z along the axis of Vzz. These counts move charge from anions to cations, so they compare only between sites with like neighbours, and to about 0.03 electron. A positive imbalance makes Vzz more positive, but uneven p orbitals, which aren't counted, often outweigh it.", "The gradient at Au1, Au2 and Au3 is less sure than the known error says. Those of linear gold(I) were 11 to 38% too small, and those of square-planar gold(III) up to 1.9 mm/s off, most of all where the measured one is near zero.", "At Ca and Zn, a coarser mesh of k-points may change the gradient by up to a quarter, or by 0.04 × 10²¹ V/m² where it is small."]}, "run_times": {"this_property": ["r²SCAN single point with electric field gradients (13 atoms, 1,008 k-points): 1.7 min on 4 vCPUs (Intel Xeon).", "r²SCAN single point with electric field gradients on a coarser k-mesh as a check (13 atoms, 600 k-points): 81 s on 4 vCPUs (Intel Xeon).", "r²SCAN single point (13 atoms, 600 k-points): 76 s on 4 vCPUs (Intel Xeon).", "Together these used 17 vCPU-minutes."]}}